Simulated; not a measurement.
{"formula": "Cu2Te2Se5", "space_group": "C2/m", "property": "plasma frequency and Fermi velocity", "method": {"name": "r²SCAN+rVV10", "program": "The DFT code and BoltzTraP2 26.3.1", "known_error": "In our tests on 28 metals, its plasma frequencies missed the measured ones by 13% in the median and were mostly too high, most of all in the magnets Fe and FeSn, at 1.7 and 2.6 times the measured."}, "notes": ["BoltzTraP2 interpolated the bands from 5707 irreducible k-points. The sums over the Fermi surface are at 300 K, without spin–orbit coupling. The plasma frequency is Drude's, unscreened. All electrons are taken to have one mean free path λ, which isn't calculated. Correlations that make electrons heavier are left out.", "The remaining notes are on the crystal's structure and ground state.", "r²SCAN+rVV10 puts Cu's and Ag's filled d levels too high, so such a compound's gap is typically 0.6 to 1.1 eV too narrow, and can close."], "caution": "Some of these results are doubtful; see the notes after them.", "structure": {"cell": {"a": 17.774, "b": 4.037, "c": 6.422, "beta": 99.38}, "sites": [["Cu", "4i", 0.1286, 0, 0.8849], ["Te", "4i", 0.4232, 0, 0.6913], ["Se", "2a", 0, 0, 0], ["Se", "4i", 0.1525, 0, 0.5424], ["Se", "4i", 0.324, 0, 0.9368]], "relaxed_in": "r²SCAN+rVV10", "starting_structure": "a calculated one from the Alexandria database"}, "values": {"plasma_frequency_eV": 1.06, "rms_fermi_velocity_1e5_m_per_s": 2.53, "resistivity_times_mean_free_path_1e-16_ohm_m2": 123, "lowest_plasma_frequency_eV": 0.75, "highest_plasma_frequency_eV": 1.31, "resistivity_times_mean_free_path_along_best_axis_1e-16_ohm_m2": 91.0, "resistivity_times_mean_free_path_along_worst_axis_1e-16_ohm_m2": 218}, "ground_state": {"method": "r²SCAN+rVV10", "program": "dft", "energy_above_hull_meV_per_atom": 99, "magnetic_order": "none"}, "notes_on_the_results": {"notes": ["The plasma frequency is 1.31 eV along b, 1.04 at 16° from the normal to the bc plane and 0.75 at 16° from c, with a root mean square of 1.06. On their own k-mesh, these sums have 0.17 states per eV and atom at the Fermi level.", "The resistivity times λ is 91.0 × 10⁻¹⁶ Ω m² along b, 114 at 10° from the normal to the bc plane and 218 at 10° from c, with a harmonic mean of 123.", "In this method it has few carriers, whose number rests on a slight overlap of the bands, so these figures are only rough."]}, "run_times": {"this_property": ["r²SCAN+rVV10 single point with band energies, 13 runs (9 atoms, 200 k-points): from 14 s (bands at 104 k-points) to 52 s (bands at 1,427 k-points) on 16 vCPUs (AMD EPYC), summing to 6.5 min.", "BoltzTraP2, band interpolation and Boltzmann transport, 4 runs (9 atoms, 6 bands): from 3 s (104 irreducible k-points) to 22 s (1,897 irreducible k-points) on 4 vCPUs (AMD EPYC), summing to 34 s.", "BoltzTraP2, band interpolation and Boltzmann transport (9 atoms, 6 bands, 5,707 irreducible k-points): 84 s on 32 vCPUs (Intel Xeon).", "Together these used 2.5 vCPU-hours."]}}